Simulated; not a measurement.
{"formula": "Ba2Sn3O8", "space_group": "C2/m", "property": "point defect", "of": {"defect": "F on O's site", "site": ["O", "4i", 0.3966, 0, 0.5215]}, "method": {"name": "r²SCAN supercell at one k-point, searched from several starting structures in PBEsol, corrected for its size, and set against HSE06's band edges", "program": "VASP 6.6.1, with our DFT code for the band edges and the permittivity, and pydefect 0.10.1 for the correction", "known_error": "Twenty donors' levels were 0.15 eV from measured ones on average, but the seven deeper than 0.1 eV were 0.4 off and the worst 1.4; formation energies were 0.5 eV off for Schottky and Frenkel pairs, nearly all in halides, and a like calculation of neutral oxygen vacancies was 0.8 eV off."}, "notes": ["Charges from +1 to −1 were calculated, in a supercell of 65 atoms whose images lie 10.2 Å apart. There, at one mean-value k-point, away from Γ, VASP relaxed twelve defect structures with PBEsol, and then, with r²SCAN, the best at each charge that the defect held. A relaxation stops, often at its first step in the second functional, once it is predicted to gain under 4 meV more in the first or 8 meV in the second, and that gain is counted. One that runs out of steps may have up to 50 meV left. The size correction (after Kumagai and Oba) uses a static permittivity of 9.3 to 10.4 by axis. Of three sites it is on the one that is lowest at a charge of +1, by 0.02 and 0.35 eV in PBEsol. Its other charges were started only there, and on another site its levels may differ.", "The remaining notes are on the crystal's structure and ground state.", "The gap in r²SCAN is typically 20 to 30% too narrow, by our tests."], "caution": "Some of these results are doubtful; see the notes after them.", "structure": {"cell": {"a": 12.628, "b": 6.49, "c": 5.475, "beta": 110.01}, "sites": [["Ba", "4i", 0.2822, 0, 0.832], ["Sn", "2a", 0, 0, 0], ["Sn", "4h", 0, 0.2594, 0.5], ["O", "4i", 0.0914, 0, 0.4031], ["O", "4i", 0.3966, 0, 0.5215], ["O", "8j", 0.0929, 0.2169, 0.8853]], "relaxed_in": "r²SCAN", "starting_structure": "a calculated one, made by putting other elements into a structure from the Materials Project or the Crystallography Open Database and relaxing it with the learned potential PET-OMat"}, "values": {"host_band_gap_eV": 3.87, "stable_charges": null, "transition_levels": [{"charges": "+1/0", "above_valence_band_eV": null, "below_conduction_band_eV": null}, {"charges": "0/-1", "above_valence_band_eV": null, "below_conduction_band_eV": null}], "formation_energy_with_fermi_level_at_valence_band_top_eV": {"+1": -2.16, "0": null, "-1": 4.91}, "formation_energy_with_fermi_level_in_mid_gap_eV": -0.23, "growth_for_these_energies": {"favours_the_defect": "most", "chemical_potentials_from_elements_at_0_K_eV": {"F": -4.32, "O": -2.8}, "in_equilibrium_with": ["the phases into which the crystal would decompose, in its place", "elemental Sn", "solid SnO₂ from the Materials Project", "solid BaSnO₃ from the Materials Project", "solid BaF₂ from the Materials Project"]}, "unpaired_electrons": {"+1": 0, "0": 1, "-1": 0}}, "ground_state": {"method": "r²SCAN", "program": "our DFT code", "energy_above_hull_meV_per_atom": 46, "magnetic_order": "none"}, "notes_on_the_results": {"notes": ["Aligned by the mean electrostatic potential, HSE06's valence-band top lies 0.79 eV below r²SCAN's, and its conduction-band bottom 0.24 eV above r²SCAN's, whose gap is 2.83 eV with the supercell's settings. These values leave out spin–orbit coupling, which hardly changes the ground state's gap. Unless it is said below, a deep level stays put while those edges move, so its depth changes by that edge's shift.", "The charges' crossing (+1/−1) lies 3.54 eV above the valence-band top.", "At a charge of +1, it has 2 Sn at 2.23 Å, 1 Ba at 2.66 Å and 1 O at 2.66 Å, where O had 2 Sn at 2.06 Å, 1 Ba at 2.58 Å and 1 O at 2.70 Å. At a charge of −1, it has 1 Sn at 2.13 Å and 2 Ba at 2.60 to 2.85 Å, where O had 2 Sn at 2.06 Å and 1 Ba at 2.58 Å (of which 1 Sn is now 3.02 Å away), and lies 1.2 Å off the site. At a charge of 0 the defect has the localised electron. 40% of its orbital is on one Sn, with 44% in all on four O nearby. The Sn's 5 bonds to O, of 2.02 to 2.16 Å, lengthen by between 0.04 and 0.21 Å, and its bond to F, of 2.23 Å, lengthens by 0.65 Å.", "These energies put the crystal 46 meV per atom above its competing phases of other formulas, so it is taken as level with them, which narrows the chemical potentials' range or fixes them.", "The following capture's numbers are only for information, and aren't settled, since the energy of one of its two charges isn't. At a charge of 0 the defect can capture a hole from the valence-band top, which frees 3.23 eV. The atoms then move, by 5.0 amu^½ Å in mass-weighted distance, and give 1.75 eV to phonons, so the emission peaks at 1.49 eV. Of that relaxation, 0.36 eV is the correction for the cell's size, mostly for the ions' polarisation beyond it. The motion and its forces are only those within the cell. By the forces that set off that motion, the phonons' mean energy is 45 meV, and so the Huang–Rhys factor is 39. That makes the band 0.66 eV wide at half its height in the cold, and 0.79 eV at 300 K. The two states' parabolas cross 0.32 eV up, which is the classical barrier to capture without light. Any error in HSE06's gap passes into these energies.", "At a charge of −1 the extra electrons spread widely from each of the search's usual starting structures that settled in PBEsol, whose conduction band lies too low. So three distorted starting structures were relaxed again at a k-point where that band lies 0.64 eV higher. The lowest structure that kept those electrons localised was relaxed in r²SCAN at the usual k-point, and kept them there too.", "At a charge of 0 the electron is loosely trapped. In our tests such ones came out up to 1.1 eV deeper than in HSE06, so that charge's energy and levels aren't settled.", "These numbers aren't settled, and are only for information. The charges that came out stable are +1, 0 and −1. With the Fermi level at the valence-band top, the formation energy came out at 1.07 eV at a charge of 0. A localised carrier's energy is from an orbital of the distorted cell without it, and moves with its band edge from r²SCAN to HSE06. Counted from the valence-band top, the runs put the level (+1/0) at 3.23 eV and the level (0/−1) at 3.84 eV.", "F₂ and O₂ are taken as no richer than at 1000 K and 1 bar, and all else is at 0 K. With the Fermi level less than 2.16 eV above the valence-band top its energy is below zero, so it would form until it had pushed the Fermi level back.", "Only the nearest neighbours are listed, so longer bonds may be left out. HSE06 often makes so wide a gap too narrow, by a few tenths of an eV or, in the widest, by over 2 eV, so levels may lie further from one edge or both than is given, and one just inside the true gap may be missed. The edges' error also passes into the formation energies of charged states, and of those with a shallow or localised carrier."]}, "run_times": {"this_property": ["Our DFT code, r²SCAN single point (13 atoms, 48 k-points): 6 s on 4 vCPUs (AMD EPYC 9R45).", "Our DFT code, HSE06 single point with band energies (13 atoms, 48 k-points, bands at 3 k-points): 82 s on 16 vCPUs (AMD EPYC).", "Our DFT code, r²SCAN single point with band energies (13 atoms, 100 k-points, bands at 4 k-points): 16 s on 4 vCPUs (AMD EPYC).", "Our DFT code, r²SCAN DFPT Γ-point phonons, permittivity and Born charges with their ground state (13 atoms, 48 k-points, further k-points of its own for the field's response): 29 s on 16 vCPUs (AMD EPYC).", "pydefect, finite-size charge corrections, 15 runs: 2 to 3 s each on 4 vCPUs (AMD EPYC), summing to 35 s.", "Its runs, timed or not, include those on the perfect crystal, and any on an element, but not those behind its hull of competing phases."]}}